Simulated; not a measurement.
{"formula": "NdRh3Si2", "space_group": "P6/mmm", "property": "Bader charges", "method": {"name": "r²SCAN, with Bader's analysis of the density", "program": "our DFT code", "known_error": "In our tests on ten compounds of lanthanides with 4f in the core, our DFT code's charge on the lanthanide was 0.03 to 0.08 e higher than VASP's, and no other element's differed by more."}, "notes": ["A Bader charge is not an oxidation state: in a salt it's usually smaller, and in an alloy it also counts how the atoms share the space.", "Our own script averages the atoms' charges, and gives any maximum of the density on a bond between two like atoms of a non-metal or metalloid to those atoms.", "Electrons between the atoms, as in an electride, count as an atom's unless the density has a maximum there.", "The remaining notes are on the crystal's structure and ground state.", "A real form can lie above another if it is made at high pressure or temperature. DFT can also misrank two forms, as r²SCAN puts rutile above anatase, and hcp Co above bcc.", "Nd is calculated as trivalent, with its 4f electrons held in the core, so their moment and levels are left out. Its PAW file is pslibrary's, regenerated with an added f projector that was set by agreement with VASP."], "caution": "The crystal's structure or ground state is in some doubt; see the notes after the results.", "values": {"mean_charges_e": {"Nd": 1.68, "Rh": -0.92, "Si": 0.54}, "mean_basin_volumes_Å3": {"Nd": 18.6, "Rh": 18.5, "Si": 11.8}}, "structure": {"cell": {"a": 5.569, "c": 3.64}, "sites": [["Nd", "1a", 0, 0, 0], ["Rh", "3g", 0.5, 0, 0.5], ["Si", "2c", "1/3", "2/3", 0]], "relaxed_in": "r²SCAN", "starting_structure": "a calculated one from the Materials Project"}, "ground_state": {"method": "r²SCAN", "program": "our DFT code", "energy_above_hull_meV_per_atom": 42, "magnetic_order_without_4f_moments": "none"}, "notes_on_the_results": {"notes": ["The remaining notes are on the crystal's structure and ground state.", "The crystal lies 42 meV per atom above another structure of this formula, one from the Materials Project in space group Imma."]}, "run_times": {"this_property": ["Our DFT code, r²SCAN single point with Bader charges (6 atoms, 1,134 k-points): 28 s on 4 vCPUs (AMD EPYC)."]}}